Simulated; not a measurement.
{"material": "amorphous SiO₂/largely crystalline HfO₂ with an oxide layer of 75% Ta and 25% Pm", "family": "dipole layers between amorphous silica and largely crystalline hafnia", "design": {"dopant": "Pm", "codopant": "Ta", "share": 75}, "added_cations_1e14_per_cm2": {"Pm": 1.81, "Ta": 5.44}, "method": "Learned potentials made this structure. NEP89 quenched the two films, and PET-MAD relaxed them, and then, with every mass set to 25 u, melted the middle of the stack at 5000 K, held it at 3200 K for 4.5 ps, cooled it to 1400 K in 9 ps and then to 100 K, and relaxed it. r²SCAN in our DFT code at 500 eV (PAW, Γ point, dipole correction) then relaxed it for up to 12 steps, towards 0.12 eV/Å. Atoms tagged 0 stayed where the potentials put them, and those tagged 2 moved as one body. The undoped stacks' and crystalline oxides' values were calculated beforehand in our DFT code, with the same PAW files. A threshold shift is the vacuum step of a blank, which is the same stack with a layer of HfO₂, less this stack's. The learned potential is poor for open 4f shells, so it melted La in place of Pm, and only the DFT relaxation tells the two apart. There Pm is trivalent, with its 4f electrons held in the core, so their levels are left out of the gap.", "check_against_measurements": "This method missed its check: for six elements, differences between mean shifts were 0.32 V off, where 0.25 was allowed and predicting no change gives 0.44. That supports a large change's direction, and not its size. The other quantities are unchecked. No measured shift was compared for Pm.", "limits": "There is no silicon channel, gate metal or fixed charge, and the layer was put at the interface by hand. The potentials have no explicit long-range electrostatics. PET-MAD's energies favour large dipoles more than r²SCAN's do, so it probably exaggerates differences between layers. The slab's free faces can set its gap. The melt's height is fixed by an assumed volume for each oxide, which the added thickness mostly repeats.", "note": "This is one small glass. Its step scatters from glass to glass by 0.6 to 1.2 V, depending on the layer, so only the mean of many is a prediction. A state's shares are as our DFT code divides it among the atoms, and another division would give other shares.", "caution": "Some of these results are doubtful; see the notes after them.", "zero_of_the_shifts": "The blank only adds HfO₂ to HfO₂, which should shift nothing, yet its vacuum step lies 0.26 ± 0.05 V from that of the stack with no layer, for an unknown cause. So the zero of these shifts is unsure by about that much, and those from the blank were mostly more negative than the measured ones. This layer's mean shift is negative from the blank and positive from the stack with no layer, so the calculation doesn't show which way it moves a threshold.", "threshold_shift_of_all_cells_V": {"mean": -0.23, "standard_error": 0.068, "cells": 128, "mean_from_the_stack_with_no_layer": 0.035}, "r2SCAN": {"vacuum_step_hafnia_less_silica_eV": -1.323, "slab_gap_eV": 3.582, "highest_filled_state_shares": {"Si": 0.01, "O": 0.95, "Hf": 0.02, "Ta": 0.01, "Pm": 0.0}, "lowest_empty_state_shares": {"Si": 0.0, "O": 0.37, "Hf": 0.05, "Ta": 0.58, "Pm": 0.0}, "threshold_shift_V": -0.543, "largest_force_left_eV_per_angstrom": 0.911, "dopants": {"Pm": {"effective_coordination_number": 6.38, "oxygen_bond_angstrom": 2.43, "share_of_its_oxygens_on_Si": 0.5, "share_of_its_oxygens_on_Hf": 0.79}, "Ta": {"effective_coordination_number": 5.2, "oxygen_bond_angstrom": 1.959, "share_of_its_oxygens_on_Si": 0.22, "share_of_its_oxygens_on_Hf": 0.59}}, "Si_O_Si_bridges": 41, "oxygens_on_one_Si": 14, "O_O_bonds": 0}, "structure_from_the_learned_potentials": {"cell_angstrom": [10.5, 10.5, 30.0], "elements": "Si O O O O Si O Si O O O O O O O O Si O O O O Si Si O Si Si Si Si O O O O O O O O O Si O O O Si Si O O O Si O Si Si Si Si O O Si O O O O O O O Si Si O O Si Si O Si O O O O O O O Hf O O O O O O Hf Hf Hf Hf Hf Hf Hf O O Hf Hf Hf Hf Hf Hf Hf Hf Hf Hf O O O O O Hf O O O Hf O O Hf O O O O O O O O O O O O O Hf O O Hf O O O O O Hf O O O O O Ta O O Ta O O O O O O O Ta O Pm Ta O Ta O Ta O O O O Pm O O", "tags": "00000110011001011111111110001000100000011011111001110100100101001111111022111212111212111222212111111221221221112122111222122212221122221112211211111111111111111111111111", "positions_angstrom": [[9.438, 1.567, 7.505], [3.667, 6.087, 7.664], [10.252, 8.343, 5.884], [7.912, 2.169, 7.658], [0.241, 3.894, 8.786], [0.773, 9.467, 11.093], [6.891, 8.147, 14.433], [0.986, 3.529, 7.413], [6.335, 0.138, 7.419], [9.518, 3.024, 13.222], [4.176, 0.542, 10.763], [3.45, 8.221, 9.188], [4.907, 9.695, 5.528], [3.362, 2.955, 13.871], [9.073, 8.654, 8.384], [3.547, 1.826, 16.288], [2.008, 5.534, 11.766], [5.108, 2.916, 11.672], [1.302, 5.695, 10.312], [4.32, 9.432, 12.988], [1.739, 10.003, 9.885], [6.306, 7.385, 10.754], [8.26, 1.942, 12.768], [1.413, 9.476, 12.564], [10.393, 5.13, 9.752], [6.342, 1.71, 7.775], [2.511, 9.424, 8.598], [1.383, 8.343, 6.088], [8.496, 1.954, 11.14], [2.467, 2.821, 7.535], [5.47, 8.047, 7.468], [5.261, 2.635, 6.958], [0.561, 2.503, 11.249], [9.355, 0.16, 6.724], [1.267, 4.969, 6.739], [10.402, 2.577, 6.649], [9.43, 6.233, 9.124], [3.481, 10.419, 5.939], [10.253, 1.352, 8.899], [10.104, 0.082, 11.211], [5.507, 6.549, 9.59], [2.72, 5.62, 6.418], [4.178, 3.767, 12.67], [9.518, 4.581, 11.015], [5.982, 1.938, 9.348], [5.587, 8.813, 10.759], [1.532, 9.317, 16.06], [7.583, 8.795, 6.139], [6.082, 9.27, 6.604], [5.418, 1.618, 10.81], [5.048, 9.979, 11.703], [9.22, 7.73, 9.673], [2.229, 6.995, 5.654], [6.295, 0.608, 11.821], [9.071, 9.065, 6.795], [2.196, 9.582, 5.369], [4.033, 4.388, 16.177], [1.453, 8.596, 7.694], [3.56, 4.339, 5.751], [7.852, 7.705, 10.477], [3.37, 10.364, 7.58], [10.475, 8.135, 10.617], [4.518, 7.212, 8.477], [3.714, 2.834, 6.438], [8.525, 8.137, 16.653], [0.949, 4.748, 12.771], [3.155, 3.194, 15.508], [10.389, 3.761, 12.088], [2.636, 10.12, 15.039], [9.974, 1.508, 10.504], [1.516, 3.398, 15.689], [3.457, 1.497, 5.508], [0.374, 9.754, 22.604], [3.878, 1.98, 22.813], [9.769, 0.598, 19.751], [9.09, 8.786, 21.018], [5.606, 5.806, 20.786], [7.377, 0.507, 24.193], [5.543, 0.545, 20.78], [7.372, 9.753, 22.606], [4.077, 8.186, 19.171], [9.298, 2.387, 15.91], [0.208, 10.217, 16.009], [5.624, 6.914, 24.624], [7.357, 4.513, 20.502], [3.876, 0.506, 24.192], [4.15, 10.432, 16.549], [7.368, 9.877, 20.476], [2.757, 8.355, 13.685], [2.125, 8.345, 23.089], [9.125, 3.098, 23.109], [9.123, 4.472, 24.578], [2.126, 1.657, 24.628], [10.435, 3.832, 16.975], [5.625, 8.344, 23.088], [9.026, 7.144, 18.358], [0.366, 9.532, 20.384], [5.631, 1.89, 19.317], [5.842, 7.194, 19.303], [3.913, 9.741, 20.385], [4.048, 4.651, 20.37], [7.374, 5.764, 24.203], [3.874, 5.764, 24.203], [6.401, 3.823, 18.745], [9.124, 6.913, 24.624], [5.623, 9.718, 24.556], [5.742, 8.59, 20.972], [2.123, 4.472, 24.577], [5.626, 3.096, 23.11], [8.662, 0.74, 13.803], [5.61, 3.196, 20.989], [2.379, 5.67, 20.504], [0.374, 5.763, 24.202], [2.118, 0.502, 20.054], [3.873, 4.504, 22.624], [0.376, 0.507, 24.192], [7.933, 6.226, 19.858], [6.515, 5.448, 15.446], [6.716, 6.303, 17.704], [0.374, 4.505, 22.622], [5.624, 4.472, 24.577], [7.375, 4.506, 22.622], [1.921, 3.08, 20.914], [0.375, 1.982, 22.813], [9.128, 9.717, 24.557], [2.124, 6.913, 24.622], [6.462, 2.975, 16.421], [3.875, 7.228, 22.807], [0.374, 7.227, 22.805], [9.125, 8.343, 23.089], [9.172, 3.703, 20.951], [8.107, 0.326, 16.666], [2.127, 3.096, 23.109], [9.126, 1.656, 24.631], [7.374, 7.227, 22.806], [7.377, 1.982, 22.814], [7.368, 8.612, 18.967], [5.018, 4.848, 13.45], [0.483, 4.738, 20.546], [5.628, 1.657, 24.631], [2.126, 9.719, 24.557], [2.134, 8.592, 20.894], [0.086, 8.577, 18.648], [3.87, 9.752, 22.604], [7.116, 9.1, 16.002], [2.496, 9.348, 17.375], [4.245, 7.252, 14.602], [5.737, 4.788, 17.085], [3.752, 2.947, 19.016], [0.729, 1.652, 17.851], [9.016, 3.022, 18.305], [0.01, 6.342, 19.642], [7.432, 1.016, 19.088], [4.427, 0.422, 18.514], [6.254, 6.684, 12.184], [2.022, 2.198, 19.212], [9.839, 5.658, 17.156], [0.495, 1.198, 14.379], [7.376, 1.782, 15.371], [1.083, 3.952, 18.703], [9.243, 1.237, 18.038], [5.499, 8.835, 16.854], [5.797, 6.492, 14.033], [7.056, 2.607, 13.647], [2.467, 6.913, 12.378], [6.006, 0.404, 15.4], [1.53, 7.878, 15.345], [2.118, 7.099, 18.552], [3.188, 4.463, 11.604], [4.387, 5.629, 18.496]]}, "structure_after_r2SCAN": {"cell_angstrom": [10.5, 10.5, 30.0], "elements": "Si O O O O Si O Si O O O O O O O O Si O O O O Si Si O Si Si Si Si O O O O O O O O O Si O O O Si Si O O O Si O Si Si Si Si O O Si O O O O O O O Si Si O O Si Si O Si O O O O O O O Hf O O O O O O Hf Hf Hf Hf Hf Hf Hf O O Hf Hf Hf Hf Hf Hf Hf Hf Hf Hf O O O O O Hf O O O Hf O O Hf O O O O O O O O O O O O O Hf O O Hf O O O O O Hf O O O O O Ta O O Ta O O O O O O O Ta O Pm Ta O Ta O Ta O O O O Pm O O", "tags": "00000110011001011111111110001000100000011011111001110100100101001111111022111212111212111222212111111221221221112122111222122212221122221112211211111111111111111111111111", "positions_angstrom": [[9.438, 1.567, 7.505], [3.667, 6.087, 7.664], [10.252, 8.343, 5.884], [7.912, 2.169, 7.658], [0.241, 3.894, 8.786], [0.768, 9.443, 11.082], [7.073, 7.744, 14.648], [0.986, 3.529, 7.413], [6.335, 0.138, 7.419], [9.685, 2.894, 13.248], [4.171, 0.622, 10.821], [3.45, 8.221, 9.188], [4.907, 9.695, 5.528], [3.713, 2.641, 13.738], [9.073, 8.654, 8.384], [3.829, 1.445, 16.208], [2.107, 5.408, 11.696], [5.348, 2.99, 11.619], [1.321, 5.684, 10.299], [4.255, 9.486, 13.014], [1.751, 9.988, 9.897], [6.275, 7.384, 10.775], [8.413, 1.877, 12.77], [1.395, 9.382, 12.564], [10.398, 5.126, 9.766], [6.342, 1.71, 7.775], [2.511, 9.424, 8.598], [1.383, 8.343, 6.088], [8.55, 1.954, 11.135], [2.467, 2.821, 7.535], [5.47, 8.047, 7.468], [5.261, 2.635, 6.958], [0.632, 2.506, 11.188], [9.355, 0.16, 6.724], [1.267, 4.969, 6.739], [10.402, 2.577, 6.649], [9.43, 6.233, 9.124], [3.481, 10.419, 5.939], [10.253, 1.352, 8.899], [10.156, 0.101, 11.231], [5.485, 6.545, 9.609], [2.72, 5.62, 6.418], [4.235, 3.671, 12.562], [9.577, 4.566, 11.067], [6.005, 1.895, 9.341], [5.499, 8.78, 10.827], [1.612, 8.962, 16.103], [7.583, 8.795, 6.139], [6.082, 9.27, 6.604], [5.489, 1.615, 10.821], [5.009, 10.002, 11.727], [9.19, 7.724, 9.67], [2.229, 6.995, 5.654], [6.319, 0.546, 11.798], [9.071, 9.065, 6.795], [2.196, 9.582, 5.369], [4.185, 4.004, 16.076], [1.453, 8.596, 7.694], [3.56, 4.339, 5.751], [7.804, 7.733, 10.446], [3.37, 10.364, 7.58], [10.434, 8.135, 10.624], [4.518, 7.212, 8.477], [3.714, 2.834, 6.438], [9.063, 7.648, 16.479], [1.042, 4.722, 12.763], [3.417, 2.76, 15.358], [10.484, 3.716, 12.107], [2.57, 9.928, 15.055], [10.023, 1.513, 10.497], [1.746, 2.78, 15.404], [3.457, 1.497, 5.508], [0.9, 9.234, 22.348], [4.405, 1.46, 22.556], [9.96, -0.139, 19.466], [9.565, 8.184, 20.756], [6.095, 5.318, 20.579], [7.904, -0.012, 23.937], [6.047, 0.052, 20.353], [7.899, 9.233, 22.35], [4.522, 7.771, 19.074], [9.629, 1.848, 15.855], [0.31, 9.934, 16.255], [6.151, 6.394, 24.368], [7.858, 4.084, 20.259], [4.403, -0.014, 23.935], [4.327, 9.986, 16.361], [7.915, 9.452, 20.152], [2.779, 8.212, 13.607], [2.652, 7.825, 22.832], [9.652, 2.578, 22.852], [9.65, 3.952, 24.322], [2.653, 1.138, 24.372], [10.837, 3.343, 16.843], [6.152, 7.824, 22.832], [9.589, 6.619, 18.136], [0.824, 9.034, 20.184], [6.109, 1.544, 18.994], [6.278, 6.734, 19.112], [4.353, 9.332, 20.212], [4.491, 4.163, 20.2], [7.901, 5.244, 23.947], [4.401, 5.245, 23.946], [6.924, 3.528, 18.509], [9.651, 6.393, 24.368], [6.15, 9.199, 24.299], [6.34, 8.124, 20.718], [2.65, 3.952, 24.321], [6.153, 2.576, 22.853], [8.793, 0.56, 13.669], [6.187, 2.689, 20.722], [2.828, 5.171, 20.365], [0.901, 5.244, 23.945], [2.496, 0.019, 20.048], [4.4, 3.984, 22.367], [0.903, -0.012, 23.936], [8.336, 5.814, 19.529], [6.506, 5.007, 15.166], [6.961, 6.014, 17.337], [0.901, 3.986, 22.366], [6.151, 3.952, 24.321], [7.902, 3.986, 22.366], [2.602, 2.56, 20.625], [0.902, 1.463, 22.557], [9.655, 9.197, 24.3], [2.65, 6.394, 24.366], [6.63, 2.493, 16.381], [4.402, 6.708, 22.551], [0.901, 6.707, 22.549], [9.652, 7.823, 22.833], [9.669, 3.211, 20.719], [8.317, -0.183, 16.399], [2.654, 2.576, 22.852], [9.653, 1.136, 24.374], [7.901, 6.707, 22.55], [7.904, 1.462, 22.558], [7.816, 8.247, 18.545], [4.706, 4.972, 13.321], [1.024, 4.08, 20.243], [6.155, 1.137, 24.375], [2.653, 9.199, 24.301], [2.575, 8.04, 20.655], [0.635, 7.998, 18.462], [4.397, 9.233, 22.348], [7.495, 8.558, 16.262], [2.795, 8.778, 17.225], [4.353, 7.331, 14.677], [5.963, 4.397, 16.903], [4.371, 2.694, 18.732], [1.254, 1.011, 17.867], [9.644, 2.443, 18.224], [0.513, 5.683, 19.36], [7.846, 0.593, 18.677], [4.398, 0.22, 18.4], [6.298, 6.674, 12.211], [2.74, 1.558, 18.886], [10.196, 5.131, 16.908], [0.58, 0.802, 14.338], [7.46, 1.27, 15.241], [1.706, 3.376, 18.394], [9.698, 0.665, 17.714], [5.74, 8.672, 16.989], [5.801, 6.373, 14.031], [7.182, 2.402, 13.671], [2.669, 6.767, 12.286], [6.094, 0.024, 15.217], [1.492, 7.685, 15.128], [2.621, 6.667, 18.599], [3.14, 4.185, 11.469], [4.772, 5.278, 18.344]]}, "notes_on_the_results": {"known_limit": "Where our DFT code holds a lanthanide's 4f shell in the core, it uses pslibrary's PAW files with an added f projector. That projector was set by agreement with VASP, so a repeat in VASP isn't wholly independent. "}, "run_times": ["melt and quench of 2 cells with the learned potential PET-MAD, 64 runs (170 atoms): 2,063 to 6,745 s each on 4 vCPUs (AMD EPYC, Intel Xeon).", "r²SCAN relaxation in our DFT code, 128 runs (170 atoms): 132 to 729 s each on 16 vCPUs (AMD EPYC, Intel Xeon).", "HSE06 single point in our DFT code, 4 runs (170 atoms): 686 to 1,830 s each on 16 vCPUs (AMD EPYC, Intel Xeon)."]}